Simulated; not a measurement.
{"formula": "La2Au4InSi3", "space_group": "P-4m2", "property": "Bader charges", "method": {"name": "r²SCAN, with Bader's analysis of the density", "program": "our DFT code", "known_error": "In our tests on over 100 crystals, our DFT code's and VASP's mean charges of an element differed by 0.01 e in the median, and by about 0.3 e at most, in perchlorates, where our DFT code's match a calculation with all the electrons."}, "notes": ["Sites are numbered by element in the order of the structure's list, and are given only where an element's atoms differ by 0.05 e or more.", "A Bader charge is not an oxidation state: in a salt it's usually smaller, and in an alloy it also counts how the atoms share the space.", "Our own script averages the atoms' charges, and gives any maximum of the density on a bond between two like atoms of a non-metal or metalloid to those atoms.", "Electrons between the atoms, as in an electride, count as an atom's unless the density has a maximum there.", "The values leave out spin–orbit coupling."], "structure": {"cell": {"a": 4.364, "c": 10.883}, "sites": [["La", "2g", 0, 0.5, 0.235], ["Au", "1a", 0, 0, 0], ["Au", "1b", 0.5, 0.5, 0], ["Au", "2g", 0, 0.5, 0.6491], ["In", "1c", 0.5, 0.5, 0.5], ["Si", "1d", 0, 0, 0.5], ["Si", "2g", 0, 0.5, 0.8731]], "relaxed_in": "r²SCAN", "starting_structure": "a calculated one from the Alexandria database"}, "values": {"mean_charges_e": {"La": 1.64, "Au": -1.11, "In": 0.48, "Si": 0.22}, "charges_of_unlike_sites_e": {"Au1": -0.93, "Au2": -0.92, "Au3": -1.29, "Si1": -0.02, "Si2": 0.35}, "mean_basin_volumes_Å3": {"La": 21.8, "Au": 23.9, "In": 19.0, "Si": 16.5}}, "ground_state": {"method": "r²SCAN", "program": "our DFT code", "energy_above_hull_meV_per_atom": 24, "magnetic_order": "none"}, "run_times": {"this_property": ["Our DFT code, r²SCAN single point with Bader charges (10 atoms, 432 k-points): 36 s on 4 vCPUs (AMD EPYC)."]}}